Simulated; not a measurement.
{"formula": "Ba2PdHfO6", "space_group": "Fm-3m", "property": "Seebeck coefficient against doping and temperature", "of": {"carriers": "holes"}, "method": {"name": "Boltzmann equation at a constant relaxation time, on r²SCAN's bands with spin–orbit coupling", "program": "The DFT code and BoltzTraP2 26.3.1", "known_error": "In our only tests with gaps over 1 eV in r²SCAN, on three oxides and TiCoSb, whose gaps reach 2.2 eV, it fell short of all 14 measured coefficients, typically by a third."}, "notes": ["BoltzTraP2 interpolated the bands from 192 k-points that symmetry leaves distinct, and misses further points near the edges by about 1 meV.", "Each mass is that of one parabolic band with as many holes and the same conductivity or Seebeck coefficient. Those are of the holes alone, and count the undoped crystal's own among them.", "While one sign of carrier conducts, the coefficient depends on how the relaxation time changes with energy, and not on its length. The second set of values has scattering in proportion to the density of states, which in doped crystals missed measurements by more, nearly always falling short, and sometimes had the wrong sign.", "Doping only moves the Fermi level in the static crystal's bands, which is crude at 10²¹ per cm³. Phonon drag and polarons are left out, and whether the crystal can be so doped or so heated isn't calculated.", "The remaining notes are on the crystal's structure and ground state.", "In our tests on compounds of Rh, Ir, Pd, Pt or Au with oxygen or a halogen, the gap in r²SCAN was typically 30 to 50% narrower than HSE06's, which may itself be too wide."], "caution": "Some of these results are doubtful; see the notes after them.", "structure": {"cell": {"a": 8.168}, "sites": [["Ba", "8c", 0.25, 0.25, 0.25], ["Pd", "4a", 0, 0, 0], ["Hf", "4b", 0.5, 0.5, 0.5], ["O", "24e", 0.2469, 0, 0]], "relaxed_in": "r²SCAN", "starting_structure": "a calculated one from the Alexandria database"}, "values": {"net_doping_per_cm3": [1e+18, 1e+19, 1e+20, 1e+21], "seebeck_coefficient_microvolt_per_K": {"300 K": [738, 540, 344, 168], "600 K": [839, 640, 443, 250], "900 K": [707, 679, 482, 285]}, "seebeck_coefficient_with_scattering_by_density_of_states_microvolt_per_K": {"300 K": [666, 468, 274, 111], "600 K": [788, 590, 393, 211], "900 K": [424, 643, 450, 258]}, "conductivity_over_relaxation_time_1e18_per_ohm_m_s": {"300 K": [0.0079, 0.079, 0.78, 7.2], "600 K": [0.0069, 0.069, 0.69, 6.7], "900 K": [0.0071, 0.064, 0.64, 6.3]}, "undoped_seebeck_coefficient_microvolt_per_K": {"900 K": -700}, "undoped_seebeck_coefficient_with_scattering_by_density_of_states_microvolt_per_K": {"900 K": -834}, "undoped_conductivity_over_relaxation_time_1e18_per_ohm_m_s": {"900 K": 0.0059}, "undoped_carriers_of_each_sign_per_cm3": {"900 K": 1.2e+17}, "fermi_level_below_the_valence_band_top_eV": {"300 K": [-0.16, -0.1, -0.04, 0.04], "600 K": [-0.38, -0.26, -0.14, -0.01], "900 K": [-0.61, -0.43, -0.25, -0.07]}, "conductivity_mass_in_electron_masses": {"300 K": [3.6, 3.6, 3.6, 3.9], "600 K": [4.1, 4.1, 4.1, 4.2], "900 K": [4.4, 4.4, 4.4, 4.5]}, "seebeck_mass_in_electron_masses": {"300 K": [6.6, 6.7, 6.7, 7.2], "600 K": [7.2, 7.2, 7.3, 7.3], "900 K": [6.6, 6.6, 6.6, 6.5]}, "highest_power_factor_over_relaxation_time_1e10_W_per_m_K2_s": {"300 K": 20, "600 K": 42, "900 K": 52}, "doping_at_that_power_factor_per_cm3": {"300 K": 1e+21, "600 K": 1e+21, "900 K": 1e+21}, "seebeck_coefficient_at_that_power_factor_microvolt_per_K": {"300 K": 168, "600 K": 250, "900 K": 285}, "gap_of_these_bands_eV": 1.48}, "ground_state": {"method": "r²SCAN", "program": "dft", "energy_above_hull_meV_per_atom": 25, "magnetic_order": "none"}, "notes_on_the_results": {"notes": ["The undoped crystal's own electrons and holes change the coefficient by 10 μV/K or more up to 10¹⁸ per cm³ at 900 K, and the second set's often at heavier doping and lower temperature too. Those values hang on the gap, and on giving electrons and holes the same relaxation time. r²SCAN usually makes a gap too narrow. HSE06 gives these bands a gap of 2.85 eV.", "The bands have a gap of 1.48 eV, against a gap of 1.53 eV without spin–orbit coupling.", "Within 0.3 eV of their top, the valence bands have maxima at X (3 valleys) and at X (3 valleys, 0.12 eV lower). Valleys with a barrier of under 15 meV between them count as one.", "The undoped values hang on the gap, and the coefficient above all on the assumption that electrons and holes have the same relaxation time. At 300 and 600 K the gap is too wide for the sums to give them.", "The highest power factor is sought among the dopings of 10¹⁷ to 10²¹ per cm³ that give the coefficient the carriers' own sign, and leave the Fermi level within 0.5 eV of the gap. At 300, 600 and 900 K it is still rising at one of those limits."]}, "run_times": {"this_property": ["r²SCAN+SOC single point with band energies (10 atoms, 4×4×4 k-mesh, bands at 20 k-points): 29 s on 4 vCPUs (Intel Xeon).", "r²SCAN+SOC single point with band energies, 2 runs (10 atoms, 4×4×4 k-mesh): 19 s (bands at 82 k-points) and 38 s (bands at 122 k-points) on 16 vCPUs (Intel Xeon).", "BoltzTraP2, band interpolation and Boltzmann transport (10 atoms, 11 bands, 192 irreducible k-points): 6 s on 4 vCPUs (AMD EPYC).", "BoltzTraP2, band interpolation and search for valleys (10 atoms, 11 bands, 192 irreducible k-points): 3 s on 4 vCPUs (AMD EPYC).", "Together these used 18 vCPU-minutes."]}}